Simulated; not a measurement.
{"formula": "C14H28N2O12Zn", "space_group": "P-1", "property": "electric field gradients and quadrupole couplings", "method": {"name": "r²SCAN+rVV10", "program": "dft", "known_error": "In our tests on 74 crystals, 83 quadrupole couplings of various elements lay typically 10% from the measured ones, and within 25% four times in five, though small ones can be far off."}, "notes": ["The gradients are for atoms at rest. Vzz is the tensor's principal value of largest size. A coupling is the size of eQVzz/h, for the isotope's tabulated quadrupole moment Q (Stone, IAEA, INDC(NDS)-0833, 2021). A site's number counts its element's sites in the structure's order.", "Our tests had no ²H, and no ¹⁴N in a molecule. Where water or a CH₃, NH₃ or NH₄ group turns, a measured coupling is an average, and can be far smaller.", "The remaining notes are on the crystal's structure and ground state.", "The gap in r²SCAN+rVV10 is typically 20 to 30% too narrow, by our tests."], "caution": "Some of these results are doubtful; see the notes after them.", "values": {"sites": {"N": {"Vzz_1e21_V_per_m2": -7.35, "asymmetry": 0.21, "Vzz_axis": "at 59° to its shortest bond (to C)", "isotope": "14N", "quadrupole_coupling_size_MHz": 3.63, "highest_NQR_line_MHz": 2.92}, "H1": {"Vzz_1e21_V_per_m2": 2.78, "asymmetry": 0.08, "isotope": "2H", "quadrupole_coupling_size_MHz": 0.192, "highest_NQR_line_MHz": 0.148}, "H2": {"Vzz_1e21_V_per_m2": 2.88, "asymmetry": 0.07, "isotope": "2H", "quadrupole_coupling_size_MHz": 0.199, "highest_NQR_line_MHz": 0.153}, "H3": {"Vzz_1e21_V_per_m2": 2.88, "asymmetry": 0.08, "isotope": "2H", "quadrupole_coupling_size_MHz": 0.199, "highest_NQR_line_MHz": 0.153}, "H4": {"Vzz_1e21_V_per_m2": 2.78, "asymmetry": 0.07, "isotope": "2H", "quadrupole_coupling_size_MHz": 0.192, "highest_NQR_line_MHz": 0.148}, "H5": {"Vzz_1e21_V_per_m2": 3.11, "asymmetry": 0.13, "isotope": "2H", "quadrupole_coupling_size_MHz": 0.215, "highest_NQR_line_MHz": 0.168}, "H6": {"Vzz_1e21_V_per_m2": 3.41, "asymmetry": 0.12, "isotope": "2H", "quadrupole_coupling_size_MHz": 0.236, "highest_NQR_line_MHz": 0.184}, "H7": {"Vzz_1e21_V_per_m2": 2.68, "asymmetry": 0.14, "isotope": "2H", "quadrupole_coupling_size_MHz": 0.185, "highest_NQR_line_MHz": 0.146}, "H8": {"Vzz_1e21_V_per_m2": 3.17, "asymmetry": 0.13, "isotope": "2H", "quadrupole_coupling_size_MHz": 0.219, "highest_NQR_line_MHz": 0.172}, "H9": {"Vzz_1e21_V_per_m2": 2.78, "asymmetry": 0.03, "isotope": "2H", "quadrupole_coupling_size_MHz": 0.192, "highest_NQR_line_MHz": 0.146}, "H10": {"Vzz_1e21_V_per_m2": 2.81, "asymmetry": 0.16, "isotope": "2H", "quadrupole_coupling_size_MHz": 0.194, "highest_NQR_line_MHz": 0.153}, "H11": {"Vzz_1e21_V_per_m2": 2.76, "asymmetry": 0.03, "isotope": "2H", "quadrupole_coupling_size_MHz": 0.19, "highest_NQR_line_MHz": 0.144}, "H12": {"Vzz_1e21_V_per_m2": 3.35, "asymmetry": 0.12, "isotope": "2H", "quadrupole_coupling_size_MHz": 0.232, "highest_NQR_line_MHz": 0.181}, "H13": {"Vzz_1e21_V_per_m2": 3.42, "asymmetry": 0.11, "isotope": "2H", "quadrupole_coupling_size_MHz": 0.236, "highest_NQR_line_MHz": 0.184}, "H14": {"Vzz_1e21_V_per_m2": 3.27, "asymmetry": 0.13, "isotope": "2H", "quadrupole_coupling_size_MHz": 0.226, "highest_NQR_line_MHz": 0.177}, "Zn": {"Vzz_1e21_V_per_m2": 4.76, "asymmetry": 0.44, "isotope": "67Zn", "quadrupole_coupling_size_MHz": 14.0, "highest_NQR_line_MHz": 4.07}, "C1": {"Vzz_1e21_V_per_m2": 3.26, "asymmetry": 0.36}, "C2": {"Vzz_1e21_V_per_m2": 3.26, "asymmetry": 0.74}, "C3": {"Vzz_1e21_V_per_m2": 2.86, "asymmetry": 0.11}, "C4": {"Vzz_1e21_V_per_m2": 2.93, "asymmetry": 0.12}, "C5": {"Vzz_1e21_V_per_m2": 3.15, "asymmetry": 0.74}, "C6": {"Vzz_1e21_V_per_m2": 4.08, "asymmetry": 0.36}, "C7": {"Vzz_1e21_V_per_m2": 0.45, "asymmetry": 0.62}, "O1": {"Vzz_1e21_V_per_m2": -12.4, "asymmetry": 0.81, "isotope": "17O", "quadrupole_coupling_size_MHz": 7.7, "highest_NQR_line_MHz": 2.1}, "O2": {"Vzz_1e21_V_per_m2": -12.1, "asymmetry": 0.71, "isotope": "17O", "quadrupole_coupling_size_MHz": 7.46, "highest_NQR_line_MHz": 2.07}, "O3": {"Vzz_1e21_V_per_m2": -10.9, "asymmetry": 0.8, "isotope": "17O", "quadrupole_coupling_size_MHz": 6.76, "highest_NQR_line_MHz": 1.85}, "O4": {"Vzz_1e21_V_per_m2": -13.0, "asymmetry": 0.52, "isotope": "17O", "quadrupole_coupling_size_MHz": 8.06, "highest_NQR_line_MHz": 2.31}, "O5": {"Vzz_1e21_V_per_m2": -12.1, "asymmetry": 0.86, "isotope": "17O", "quadrupole_coupling_size_MHz": 7.5, "highest_NQR_line_MHz": 2.03}, "O6": {"Vzz_1e21_V_per_m2": -12.6, "asymmetry": 0.81, "isotope": "17O", "quadrupole_coupling_size_MHz": 7.8, "highest_NQR_line_MHz": 2.13}}}, "structure": {"cell": {"a": 6.859, "b": 7.723, "c": 9.69, "alpha": 79.41, "beta": 87.37, "gamma": 70.91}, "sites": [["N", "2i", 0.0409, 0.8051, 0.1882], ["H", "2i", 0.0652, -0.0183, 0.6981], ["H", "2i", 0.0945, 0.1822, 0.4771], ["H", "2i", 0.1145, 0.353, 0.3014], ["H", "2i", 0.1381, 0.5754, 0.0913], ["H", "2i", 0.2418, 0.1933, 0.0174], ["H", "2i", 0.2454, 0.0882, 0.1723], ["H", "2i", 0.3053, 0.7638, 0.8693], ["H", "2i", 0.3984, 0.816, 0.9984], ["H", "2i", 0.3597, 0.4049, 0.5877], ["H", "2i", 0.3742, 0.3827, 0.8411], ["H", "2i", 0.39, 0.6236, 0.3654], ["H", "2i", 0.4155, 0.9025, 0.4073], ["H", "2i", 0.4381, 0.1745, 0.812], ["H", "2i", 0.5069, 0.0552, 0.3343], ["Zn", "1a", 0, 0, 0], ["C", "2i", 0.0097, 0.5634, 0.4349], ["C", "2i", 0.022, 0.1308, 0.6926], ["C", "2i", 0.0391, 0.2453, 0.5684], ["C", "2i", 0.0756, 0.4981, 0.3096], ["C", "2i", 0.0893, 0.6224, 0.19], ["C", "2i", 0.3996, 0.6403, 0.6512], ["C", "2i", 0.4748, 0.476, 0.576], ["O", "2i", 0.1525, 0.1582, 0.0926], ["O", "2i", 0.2871, 0.8627, 0.9269], ["O", "2i", 0.3435, 0.6051, 0.7767], ["O", "2i", 0.3975, 0.7992, 0.5892], ["O", "2i", 0.3991, 0.2504, 0.8859], ["O", "2i", 0.4314, 0.9734, 0.3148]], "relaxed_in": "r²SCAN+rVV10", "starting_structure": "a measured one from the Crystallography Open Database"}, "ground_state": {"method": "r²SCAN+rVV10", "program": "dft", "energy_above_hull_meV_per_atom": 96, "magnetic_order": "none"}, "notes_on_the_results": {"notes": ["By Löwdin's projections, N's p orbital along the axis of Vzz holds 1.59 electrons, and the two across it 1.19 each on average. These counts move charge from anions to cations, so they compare only between sites with like neighbours, and to about 0.03 electron. In our tests such counts followed large changes of a gradient, but not always those of about 10%.", "Where the asymmetry is near 1, Vzz's sign and axis say little.", "The remaining notes are on the crystal's structure and ground state.", "Its volume ends 7% smaller than in the measured structure from which it began. The calculation leaves out thermal and zero-point expansion."]}, "run_times": {"this_property": ["r²SCAN+rVV10 single point with electric field gradients (57 atoms, 90 k-points): 22 s on 16 vCPUs (AMD EPYC).", "r²SCAN+rVV10 single point (57 atoms, 90 k-points): 30 s on 16 vCPUs (AMD EPYC).", "Together these used 14 vCPU-minutes."]}}